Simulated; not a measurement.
{"formula": "Ca2Pt3CuSb4", "space_group": "P-4m2", "property": "electric field gradients and quadrupole couplings", "method": {"name": "r²SCAN", "program": "dft", "known_error": "These runs use's own PAW data, which differ from the ground state's."}, "notes": ["The gradients are for atoms at rest. Vzz is the tensor's principal value of largest size. A coupling is the size of eQVzz/h, for the isotope's tabulated quadrupole moment Q (Stone, IAEA, INDC(NDS)-0833, 2021). A site's number counts its element's sites in the structure's order.", "Spin–orbit coupling is left out, which can move the gradients at and beside Pt and Sb. In our tests it moved some heavy elements' by next to nothing, and Bi's in Bi₂Se₃ by over half."], "caution": "Some of these results are doubtful; see the notes after them.", "structure": {"cell": {"a": 4.527, "c": 10.932}, "sites": [["Ca", "2g", 0, 0.5, 0.2316], ["Pt", "1a", 0, 0, 0], ["Pt", "2g", 0, 0.5, 0.6317], ["Cu", "1b", 0.5, 0.5, 0], ["Sb", "1c", 0.5, 0.5, 0.5], ["Sb", "1d", 0, 0, 0.5], ["Sb", "2g", 0, 0.5, 0.8698]], "relaxed_in": "r²SCAN", "starting_structure": "a calculated one from the Alexandria database"}, "values": {"sites": {"Ca": {"Vzz_1e21_V_per_m2": 0.64, "asymmetry": 0.66, "isotope": "43Ca", "quadrupole_coupling_size_MHz": 0.635, "highest_NQR_line_MHz": 0.13}, "Pt1": {"Vzz_1e21_V_per_m2": -6.75, "asymmetry": 0.0, "Vzz_axis": "along c"}, "Pt2": {"Vzz_1e21_V_per_m2": -12.0, "asymmetry": 0.04, "Vzz_axis": "along c (towards a neighbouring Sb)"}, "Cu": {"Vzz_1e21_V_per_m2": -0.93, "asymmetry": 0.0, "isotope": "63Cu", "quadrupole_coupling_size_MHz": 4.96, "highest_NQR_line_MHz": 2.48}, "Sb1": {"Vzz_1e21_V_per_m2": -14.4, "asymmetry": 0.0, "isotope": "121Sb", "quadrupole_coupling_size_MHz": 190, "highest_NQR_line_MHz": 56.9}, "Sb2": {"Vzz_1e21_V_per_m2": -14.3, "asymmetry": 0.0, "isotope": "121Sb", "quadrupole_coupling_size_MHz": 188, "highest_NQR_line_MHz": 56.3}, "Sb3": {"Vzz_1e21_V_per_m2": 2.94, "asymmetry": 0.43, "isotope": "121Sb", "quadrupole_coupling_size_MHz": 38.5, "highest_NQR_line_MHz": 11.2}}}, "ground_state": {"method": "r²SCAN", "program": "dft", "energy_above_hull_meV_per_atom": 113, "magnetic_order": "none"}, "notes_on_the_results": {"notes": ["By Löwdin's projections in the DFT code, Pt1's d orbitals hold 9.19 electrons, and dxy + dx²−y² − (dxz + dyz)/2 − dz² is +0.03, with z along the axis of Vzz; Pt2's d orbitals hold 9.11 electrons, and dxy + dx²−y² − (dxz + dyz)/2 − dz² is −0.01, with z along the axis of Vzz. These counts move charge from anions to cations, so they compare only between sites with like neighbours, and to about 0.03 electron. A positive imbalance makes Vzz more positive, but uneven p orbitals, which aren't counted, often outweigh it.", "The gradient at Pt1 and Pt2 is what is left of large parts that cancel.", "At Ca, Cu, Sb1, Sb2 and Sb3, a coarser mesh of k-points may change the gradient by up to a quarter, or by 0.04 × 10²¹ V/m² where it is small.", "We haven't compared a gradient at Pt1 and Pt2 with measurement, so the known error doesn't cover it."]}, "run_times": {"this_property": ["r²SCAN single point with electric field gradients (10 atoms, 1,690 k-points): 88 s on 4 vCPUs (Intel Xeon).", "r²SCAN single point with electric field gradients on a coarser k-mesh as a check (10 atoms, 784 k-points): 34 s on 4 vCPUs (Intel Xeon).", "r²SCAN single point (10 atoms, 384 k-points): 36 s on 4 vCPUs (Intel Xeon).", "Together these used 11 vCPU-minutes."]}}